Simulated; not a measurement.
{"formula": "Mg4Pd2In", "space_group": "P6_3/mmc", "property": "plasma frequency and Fermi velocity", "method": {"name": "r²SCAN", "program": "The DFT code and BoltzTraP2 26.3.1", "known_error": "In our tests on 28 metals, its plasma frequencies missed the measured ones by 13% in the median and were mostly too high, most of all in the magnets Fe and FeSn, at 1.7 and 2.6 times the measured."}, "notes": ["BoltzTraP2 interpolated the bands from 1029 irreducible k-points. The sums over the Fermi surface are at 300 K, without spin–orbit coupling. The plasma frequency is Drude's, unscreened. All electrons are taken to have one mean free path λ, which isn't calculated. Correlations that make electrons heavier are left out."], "structure": {"cell": {"a": 4.66, "c": 14.041}, "sites": [["Mg", "2a", 0, 0, 0], ["Mg", "2c", "1/3", "2/3", 0.25], ["Mg", "4f", "1/3", "2/3", 0.628], ["Pd", "4f", "1/3", "2/3", 0.0581], ["In", "2b", 0, 0, 0.25]], "relaxed_in": "r²SCAN", "starting_structure": "a calculated one from the Alexandria database"}, "values": {"plasma_frequency_eV": 5.91, "rms_fermi_velocity_1e5_m_per_s": 8.79, "resistivity_times_mean_free_path_1e-16_ohm_m2": 12.9, "lowest_plasma_frequency_eV": 5.0, "highest_plasma_frequency_eV": 6.31, "resistivity_times_mean_free_path_along_best_axis_1e-16_ohm_m2": 11.5, "resistivity_times_mean_free_path_along_worst_axis_1e-16_ohm_m2": 17.1}, "ground_state": {"method": "r²SCAN", "program": "dft", "energy_above_hull_meV_per_atom": 93, "magnetic_order": "none"}, "notes_on_the_results": {"notes": ["The plasma frequency is 6.31 eV in the ab plane and 5.00 along c, with a root mean square of 5.91. On their own k-mesh, these sums have 0.33 states per eV and atom at the Fermi level.", "The resistivity times λ is 11.5 × 10⁻¹⁶ Ω m² in the ab plane and 17.1 along c, with a harmonic mean of 12.9."]}, "run_times": {"this_property": ["r²SCAN single point with band energies, 9 runs (14 atoms, 243 k-points): from 6 s (bands at 72 k-points) to 26 s (bands at 1,029 k-points) on 16 vCPUs (AMD EPYC), summing to 1.9 min.", "BoltzTraP2, band interpolation and Boltzmann transport, 5 runs (14 atoms, 10 bands): from 12 s (176 irreducible k-points) to 26 s (1,029 irreducible k-points) on 4 vCPUs (AMD EPYC), summing to 81 s.", "Together these used 36 vCPU-minutes."]}}